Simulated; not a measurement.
{"formula": "BaTe2", "space_group": "Pnma", "property": "surface energy and band edges", "of": {"face": "(2 1 0)", "termination": "Ba, with 2 Te at 0.26 Å beneath it as cut"}, "method": {"name": "r²SCAN+rVV10 on a slab, with HSE06 for the band edges that are marked so", "program": "dft", "known_error": "In our tests on ten faces, ionisation energies were on average 0.4 eV off in HSE06 and 0.8 in r²SCAN, and up to 1.1 and 1.7 too low (MgO), and seven faces' affinities 0.3 and 0.4 eV off on average, and up to 0.9 and 1.2; the surface energy is untested."}, "notes": ["The band edges given are the crystal's own.", "The surface stress is rough: in our test on one face of a metal, it went from 0.8 to 1.9 N/m with the mesh and the thickness.", "The cut breaks 11.2 Ba–Te (3.50 to 3.65 Å) and 4.2 Te–Te (3.02 to 3.41 Å) bonds per nm², for the two new faces together.", "The slab is bare and stoichiometric. A learned potential (PET-OMat) chose its cut and starting positions, from which r²SCAN+rVV10 relaxed it, with its middle held. A reconstruction may have been missed.", "The remaining notes are on the crystal's structure and ground state.", "Without spin–orbit coupling, a narrow gap in r²SCAN+rVV10 of a compound of Sb, Te, Hg or Tl can be too wide as well as too narrow.", "With spin–orbit coupling a gap in r²SCAN+rVV10 is usually too narrow, so it needn't be nearer the real one than the gap without."], "caution": "Some of these results are doubtful; see the notes after them.", "structure": {"cell": {"a": 8.28, "b": 4.543, "c": 11.625}, "sites": [["Ba", "4c", 0.1851, 0.25, 0.1484], ["Te", "4c", 0.1018, 0.25, 0.455], ["Te", "4c", 0.1359, 0.25, 0.8416]], "relaxed_in": "r²SCAN+rVV10", "starting_structure": "a calculated one from the Alexandria database", "slab": {"atoms": 72, "thickness_A": 18.4, "surface_cell": {"a": 11.62, "b": 12.29, "gamma": 90.0}}}, "values": {"surface_energy_J_per_m2": 0.52, "ionisation_energy_eV": 4.19, "electron_affinity_eV": 3.5, "ionisation_energy_hse06_eV": 4.33, "electron_affinity_hse06_eV": 3.43, "work_function_eV": 4.06, "gap_at_face_eV": 0.0, "tensile_surface_stress_averaged_over_directions_N_per_m": 0.4, "outer_atoms_move_out_from_slab_middle_A": {"Ba": -0.13}}, "ground_state": {"method": "r²SCAN+rVV10", "program": "dft", "energy_above_hull_meV_per_atom": 6, "magnetic_order": "none"}, "notes_on_the_results": {"notes": ["The face has states of its own at the Fermi level. Moments or a larger reconstruction could open a gap and lower the energy.", "HSE06 was run on a mesh that is coarse for a slab with no gap, so its band edges are less sure.", "The values leave out spin–orbit coupling, which takes the crystal's gap from 0.70 to 0.58 eV, and can move both band edges.", "The remaining notes are on the crystal's structure and ground state.", "The crystal lies 6 meV per atom above another structure of this formula, one from the Materials Project in space group I4/mcm."]}, "run_times": {"this_property": ["The learned potential PET-OMat, first guess at the structure, which DFT may not use (12 atoms): 12 s on 4 vCPUs (AMD EPYC).", "The learned potential PET-OMat, screening and relaxations of candidate slabs, 3 runs (at most 128 atoms): from 30 s (1 face) to 5.2 min (13 faces) on 16 vCPUs (AMD EPYC), summing to 6.5 min.", "r²SCAN+rVV10 relaxation in a fixed cell, 8 runs (cell with vacuum): from 19 s (12 atoms, 15 k-points, 6 steps) to 7.7 min (72 atoms, 12 k-points, 8 steps) on 16 vCPUs, summing to 14 min.", "r²SCAN+rVV10 single point, 8 runs: from 38 s (24 atoms, 28 k-points, cell with vacuum) to 3.0 min (72 atoms, 25 k-points, cell with vacuum) on 16 vCPUs (Intel Xeon), summing to 10 min.", "r²SCAN+rVV10 single point, 6 runs (12 atoms): from 13 s (8 k-points, cell with vacuum) to 37 s (28 k-points, cell with vacuum) on 4 vCPUs (Intel Xeon), summing to 2.1 min.", "HSE06 single point with band energies (12 atoms, 54 k-points, bands at 3 k-points): 45 s on 32 vCPUs (Intel Xeon).", "r²SCAN+rVV10 single point with band energies, 2 runs (12 atoms, bands at 1 k-point): 12 s (54 k-points) and 13 s (48 k-points) on 4 vCPUs (Intel Xeon).", "r²SCAN+rVV10 single point with band energies, 2 runs (24 atoms, 28 k-points, bands at 22 k-points, cell with vacuum): 63 s to 1.8 min each on 16 vCPUs (Intel Xeon).", "HSE06 single point, 3 runs (cell with vacuum): from 44 s (12 atoms, 8 k-points) to 5.4 min (48 atoms, 4 k-points) on 16 vCPUs (Intel Xeon), summing to 7.0 min.", "Together these used 11 vCPU-hours.", "These runs were for 4 cuts of its faces together."]}}